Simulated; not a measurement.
{"formula": "MnCmO3", "space_group": "Pnma", "property": "relaxed structure and formation energy", "method": {"name": "r²SCAN+U (U = 1.7 eV on Mn)", "program": "dft", "known_error": "On oxides and halides with a U in our tests, it missed measured formation enthalpies by 0.03 eV per atom and volumes by 1% on average."}, "notes": ["DFT took every step of the relaxation. No distortion of lower symmetry was looked for, except any that an order of spins or orbitals brings, so the crystal may be unstable against one.", "The values with spin–orbit coupling rest on a further run, with no atom moved and the spins started along c. All the others leave it out. With Pa to Cm we haven't tested the coupling's effect on the formation energy against measurement, and it can differ much between functionals and between programs.", "The hull is built from a list of measured and predicted phases of these elements, in the same method. Most of those were relaxed by a learned potential and then loosely by DFT, which in a few left the potential's cell as it was.", "The energies of the metals with a U, and of O₂, F₂ and Cl₂, each have a shift that is fitted to measured formation enthalpies.", "The density takes Cm's mass number as 247.", "A label such as O1 counts that element's sites, in the structure's order.", "Nearly all the compounds of Cm from which the hull is built are copies of like elements' compounds, so a missing competing phase is likelier than usual.", "Curium has no stable isotope, so this crystal is radioactive.", "In our tests on oxides, the gap in r²SCAN with a U missed measured ones by 0.5 eV on average, and was about as often too wide as too narrow.", "r²SCAN+U can choose the wrong magnetic order, or give one to a crystal that really has none."], "caution": "Some of these results are doubtful; see the notes after them.", "values": {"formation_energy_eV_per_atom": -2.889, "energy_above_hull_meV_per_atom": 0, "band_gap_eV": 0.41, "gap_is_direct": false, "least_direct_gap_eV": 0.42, "density_g_per_cm3": 9.72, "volume_Å3_per_atom": 11.96, "magnetic_order": "ferrimagnetic", "kind_of_order_is_decided_in_this_method": true, "net_moment_μB_per_formula_unit": 3.0, "formation_energy_with_spin_orbit_eV_per_atom": -2.874, "band_gap_with_spin_orbit_eV": 0.41, "dimensions_of_bonding": 3, "is_polar": false, "nearest_neighbours_Å": {"Mn–O": 1.92, "Cm–O": 2.34}, "neighbours": {"Mn": "6 O (2 at 1.92, 2 at 1.96 and 2 at 2.23 Å) [MnO₆ octahedron, uneven bonds]", "Cm": "8 O at 2.34 to 2.63 Å [1 more O at 3.19 Å]", "O1": "2 Mn at 1.96 Å (147° apart) and 2 Cm at 2.34 and 2.41 Å", "O2": "2 Mn at 1.92 and 2.23 Å and 3 Cm (1 at 2.38, 1 at 2.56 and 1 at 2.63 Å)"}, "shortest_distances_of_other_pairs_Å": {"Mn–Cm": 3.12, "Mn–Mn": 3.77, "Cm–Cm": 3.88}, "lowest_mixture_of_other_formulas": [{"formula": "Cm2O3", "space_group": "Ia-3", "share_of_atoms": 0.4, "formation_energy_eV_per_atom": -3.588, "structure_is_by_analogy": true}, {"formula": "Mn2CmO5", "space_group": "Pbam", "share_of_atoms": 0.32, "formation_energy_eV_per_atom": -2.572, "structure_is_by_analogy": true}, {"formula": "Mn3O4", "space_group": "I4_1/amd", "share_of_atoms": 0.28, "formation_energy_eV_per_atom": -2.061}], "energy_above_that_mixture_meV_per_atom": -54}, "structure": {"cell": {"a": 5.888, "b": 7.538, "c": 5.391}, "sites": [["Mn", "4a", 0, 0, 0], ["Cm", "4c", 0.077, 0.25, 0.4837], ["O", "4c", 0.4735, 0.25, 0.5978], ["O", "8d", 0.1792, 0.5483, 0.7104]], "relaxed_in": "r²SCAN+U (U = 1.7 eV on Mn)", "before_relaxation": {"source": "a guess, made by putting other elements into another crystal's structure, with its cell estimated from like compounds, by learned potentials and a fit to DFT's volumes", "space_group": "P2_1/c", "cell": {"a": 7.924, "b": 5.359, "c": 5.403, "beta": 91.2}, "sites": [["Mn", "2a", 0, 0, 0], ["Mn", "2b", 0.5, 0, 0], ["Cm", "4e", 0.2485, 0.0156, 0.4474], ["O", "4e", 0.0534, 0.2132, 0.7048], ["O", "4e", 0.24, 0.5945, 0.527], ["O", "4e", 0.4509, 0.2123, 0.7103]]}}, "notes_on_the_results": {"notes": ["The crystal's relaxation began in space group P2_1/c with 20 atoms in the primitive cell, and ended within 0.03 Å of the higher symmetry of space group Pnma.", "Through its 6 O, Mn shares faces with 2 Cm, edges with 4 Cm, and corners with 6 Mn (Mn–O–Mn 147 to 148°) and 2 Cm. Through its 8 O, Cm shares faces with 2 Mn, edges with 4 Mn and 4 Cm, and corners with 2 Mn and 6 Cm.", "The formation energy is relative to Mn's fitted energy, antiferromagnetic distorted double hcp Cm and O₂'s fitted energy.", "Another structure of this formula, one built by analogy in space group C2/c, lies 38 meV per atom above the crystal.", "The relaxed crystal is itself among the listed phases, one built by analogy with a form of GdMnO₃.", "Occupations of the d shells' natural orbitals, out of 1 for each spin, with U = 1.7 eV on Mn: Mn, majority 1.00, 0.99 × 2, 0.96, 0.50 and minority 0.24, 0.14, 0.10, 0.08, 0.06.", "The electrons with a U may settle in several states, and this is the lowest that a search found in this cell.", "The band gap is indirect, from a point near k = (0, 0, 0.18) to Γ. At their nearest, the two edges' k-points lie 0.21 Å⁻¹ apart. Both edges of the gap belong to the minority spin. The least direct gap within one spin lies at Γ. Here k is in the reciprocal axes of the conventional cell.", "Spin–orbit coupling changes the gap by at most a third, and on average narrows the direct gaps by under a third of the least one, so the bands are taken not to be inverted by it."]}, "run_times": {"relaxation_and_ground_state": ["r²SCAN+U single point, 4 runs (20 atoms, spin-polarised): from 52 s (24 k-points, light settings) to 80 s (36 k-points) on 4 vCPUs (Intel Xeon), summing to 4.2 min.", "r²SCAN+U single point, 63 runs (20 atoms, spin-polarised): from 13 s to 4.3 min (both of those: 120 k-points, light settings) on 16 vCPUs, summing to 77 min.", "r²SCAN+U search for the lowest filling of the orbitals, 2 runs (20 atoms, spin-polarised, light settings): 33 s (18 k-points) and 3.3 min (12 k-points) on 4 vCPUs (Intel Xeon).", "r²SCAN+U relaxation, 14 runs (20 atoms, spin-polarised): from 18 s (36 k-points, 2 steps) to 47 min (160 k-points, 19 steps) on 16 vCPUs, summing to 2.7 h.", "r²SCAN+U single point with band energies, 4 runs (20 atoms, spin-polarised): from 14 s (72 k-points, bands at 15 k-points) to 60 s (160 k-points, bands at 116 k-points) on 16 vCPUs, summing to 2.4 min.", "r²SCAN+U+SOC single point with band energies, 2 runs (20 atoms, 72 k-points): 3.8 min (bands at 15 k-points) and 17 min (with a search for the band edges over many further k-points) on 16 vCPUs (Intel Xeon).", "Together these used 70 vCPU-hours."]}}